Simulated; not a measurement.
{"formula": "Na3Mg2CoO6", "space_group": "C2/m", "property": "electric field gradients and quadrupole couplings", "method": {"name": "r²SCAN+U (U = 2.3 eV on Co)", "program": "dft", "known_error": "In our tests on 74 crystals, none a known magnet or with a U, 83 quadrupole couplings lay typically 10% from the measured ones, but small ones can be far off, and in four salts with nearly degenerate d orbitals Fe's Mössbauer splittings were mostly 1.6 to 3 times too large."}, "notes": ["The gradients are for atoms at rest. Vzz is the tensor's principal value of largest size. A coupling is the size of eQVzz/h, for the isotope's tabulated quadrupole moment Q (Stone, IAEA, INDC(NDS)-0833, 2021). A site's number counts its element's sites in the structure's order.", "The gradients are those of the magnetic state, whose order, uneven filling of the orbitals or slight distortion can give a site a gradient or an asymmetry that the structure's symmetry forbids. Where it makes a site's atoms differ, the largest is given. An NQR line leaves out the hyperfine field of that order, which would split it.", "The remaining notes are on the crystal's structure and ground state.", "In our tests on oxides, the gap in r²SCAN with a U missed measured ones by 0.5 eV on average, and was about as often too wide as too narrow.", "r²SCAN+U can choose the wrong magnetic order, or give one to a crystal that really has none."], "caution": "The crystal's structure or ground state is in some doubt; see the notes after the results.", "values": {"sites": {"Na1": {"Vzz_1e21_V_per_m2": -2.23, "asymmetry": 0.71, "Vzz_axis": "at 37° to its shortest bond (to O)", "isotope": "23Na", "quadrupole_coupling_size_MHz": 5.61, "highest_NQR_line_MHz": 3.03}, "Na2": {"Vzz_1e21_V_per_m2": -1.76, "asymmetry": 0.06, "Vzz_axis": "along c", "isotope": "23Na", "quadrupole_coupling_size_MHz": 4.42, "highest_NQR_line_MHz": 2.21}, "Mg": {"Vzz_1e21_V_per_m2": 0.92, "asymmetry": 0.11, "isotope": "25Mg", "quadrupole_coupling_size_MHz": 4.41, "highest_NQR_line_MHz": 1.32}, "Co": {"Vzz_1e21_V_per_m2": 17.4, "asymmetry": 0.14, "isotope": "59Co", "quadrupole_coupling_size_MHz": 177, "highest_NQR_line_MHz": 37.8}, "O1": {"Vzz_1e21_V_per_m2": 12.1, "asymmetry": 0.11, "isotope": "17O", "quadrupole_coupling_size_MHz": 7.49, "highest_NQR_line_MHz": 2.24}, "O2": {"Vzz_1e21_V_per_m2": 12.8, "asymmetry": 0.11, "isotope": "17O", "quadrupole_coupling_size_MHz": 7.9, "highest_NQR_line_MHz": 2.36}}}, "structure": {"cell": {"a": 5.155, "b": 8.973, "c": 5.571, "beta": 108.13}, "sites": [["Na", "2a", 0, 0, 0], ["Na", "4g", 0, 0.3323, 0], ["Mg", "4h", 0, 0.1674, 0.5], ["Co", "2d", 0, 0.5, 0.5], ["O", "4i", 0.2629, 0, 0.6952], ["O", "8j", 0.2209, 0.3458, 0.7005]], "relaxed_in": "r²SCAN+U (U = 2.3 eV on Co)", "starting_structure": "a calculated one from the Alexandria database"}, "ground_state": {"method": "r²SCAN+U", "program": "dft", "energy_above_hull_meV_per_atom": 37, "magnetic_order": "antiferromagnetic"}, "notes_on_the_results": {"notes": ["The remaining notes are on the crystal's structure and ground state.", "The electrons with a U may settle in several states, and this is the lowest that a search found in this cell."]}, "run_times": {"this_property": ["r²SCAN+U single point with electric field gradients (24 atoms, 168 k-points, spin-polarised): 54 s on 16 vCPUs (Intel Xeon)."]}}